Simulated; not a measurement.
{"formula": "C9H6BrNO2", "space_group": "P2_1/c", "property": "effective masses", "method": {"name": "r²SCAN+rVV10 without spin–orbit coupling or phonons, as the bare bands' conductivity masses, averaged over each edge's carriers at 300 K", "program": "The DFT code and BoltzTraP2 26.3.1"}, "notes": ["A carrier's mass is the harmonic mean over directions.", "The distance to the next band is the least at one k-point, among the states within 0.1 eV of the edge.", "Values are capped at 50 mₑ. A heavier mass is only rough, and the interpolation's noise can make it far too light.", "Coordinates of k are in the reciprocal axes of the conventional cell.", "The remaining notes are on the crystal's structure and ground state.", "In a crystal of molecules, the gap in r²SCAN+rVV10 was typically 35 to 45% narrower than by G₀W₀ in our tests."], "structure": {"cell": {"a": 6.938, "b": 11.59, "c": 11.146, "beta": 110.43}, "sites": [["C", "4e", 0.093, 0.0483, 0.1746], ["C", "4e", 0.1319, 0.1957, 0.3425], ["C", "4e", 0.1481, 0.083, 0.3056], ["C", "4e", 0.2167, 0.0145, 0.4205], ["C", "4e", 0.2411, 0.0925, 0.5224], ["C", "4e", 0.2562, 0.6024, 0.9487], ["C", "4e", 0.3059, 0.0589, 0.65], ["C", "4e", 0.3166, 0.6385, 0.0751], ["C", "4e", 0.3412, 0.5578, 0.1727], ["H", "4e", 0.0577, 0.5792, 0.5604], ["H", "4e", 0.0765, 0.229, 0.7838], ["H", "4e", 0.1709, 0.2291, 0.0217], ["H", "4e", 0.2405, 0.6649, 0.8737], ["H", "4e", 0.3277, 0.1202, 0.7268], ["H", "4e", 0.345, 0.7291, 0.0987], ["O", "4e", 0.0344, 0.1179, 0.0836], ["O", "4e", 0.1054, 0.5635, 0.6557], ["N", "4e", 0.1896, 0.2012, 0.4712], ["Br", "4e", 0.4266, 0.61, 0.3453]], "relaxed_in": "r²SCAN+rVV10", "starting_structure": "a measured one from the Crystallography Open Database"}, "values": {"electron_mass_mₑ": 6.1, "electron_masses_by_direction_mₑ": {"along c": 2.2, "along b": 29, "normal to the bc plane": "over 50"}, "electron_density_of_states_mass_mₑ": 9.6, "effective_density_of_conduction_states_at_300_K_per_cm3": 7.5e+20, "conduction_bottom_at": "Γ", "distance_to_the_next_conduction_band_eV": 0.0, "hole_mass_mₑ": 8.5, "hole_masses_by_direction_mₑ": {"at 2° from a": 4.5, "at 2° from the normal to the ab plane": 11, "along b": 24}, "hole_density_of_states_mass_mₑ": 8.7, "effective_density_of_valence_states_at_300_K_per_cm3": 6.4e+20, "valence_top_at": "near k = (0, 0, 0.33)", "distance_to_the_next_valence_band_eV": 0.0}, "ground_state": {"method": "r²SCAN+rVV10", "program": "dft", "energy_above_hull_meV_per_atom": 238, "magnetic_order": "none"}, "notes_on_the_results": {"notes": ["Electrons, whose edge lies at Γ: 2.20 mₑ along c, 28.6 along b and 220 normal to the bc plane, with a harmonic mean of 6.08. Their density-of-states mass, with all bands and valleys, is 9.63 mₑ. At the edge's own wavevector, the next band lies 0.03 eV higher. Among the states within 0.1 eV of the edge, that vertical distance falls to zero.", "The remaining notes are on the crystal's structure and ground state.", "Its volume ends 7% smaller than in the measured structure from which it began. The calculation leaves out thermal and zero-point expansion."], "on_the_method": {"known_error": "We have no test on crystals of molecules or on bands as narrow as its electrons' and holes', whose masses depend strongly on the functional, and whose real carriers often hop as small polarons."}}, "run_times": {"this_property": ["r²SCAN+rVV10 single point with band energies, 6 runs (76 atoms, 12 k-points): from 14 s (bands at 24 k-points) to 1.9 min (bands at 320 k-points) on 16 vCPUs (Intel Xeon), summing to 6.5 min.", "BoltzTraP2, band interpolation and Boltzmann transport (76 atoms, 10 bands, 389 irreducible k-points): 3 s on 4 vCPUs (AMD EPYC).", "Together these used 1.7 vCPU-hours."]}}